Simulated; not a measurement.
{"film": "amorphous TiSi₂O₆", "guest": "Ru", "charge": "0", "method": "Plane-wave PAW DFT in our DFT code, at Γ, in fixed periodic cells with one added atom of the guest. Many starts were proposed by a learned potential, and r²SCAN found every structure here, with a cutoff of 330 eV, coarse grids and a held total spin. Energies are single points at those structures, with a free spin and the program's search for lower electronic states, in r²SCAN, r²SCAN+rVV10 and PBEsol at 570 eV, and in HSE06 and DD-PBE0 at 510 eV. (The cutoffs are smooth, and the program's warnings quote their upper ends, 10% higher.) Another method may prefer another site, spin or path than r²SCAN's. DD-PBE0 is PBE0 with 1/ε∞ of exact exchange, here 0.37. A full shell with a wide gap was tested for a magnetic state only in r²SCAN. There is no spin–orbit coupling, and no thermal or zero-point term. A cell's highest filled and lowest empty Kohn–Sham levels are given where they lie at the guest, shifted for its images, which can put them outside the gap.", "cells": "The film is modelled by 5 periodic cells, with no surface, which were chosen from 8 for a low energy and a wide gap. They were quenched from the melt, with springs to keep hot anions from pairing: 3 by the learned potential NEP89, under 1 GPa, at a median of about 10 K/ps and 2 by the learned potential PET-MAD-S 1.6 at a median of about 300 K/ps. The learned potential PET-MAD-S 1.6 then annealed each briefly and kept whichever of 210 or more local disturbances lowered it, and r²SCAN+rVV10 relaxed it to zero stress. This record uses 2 of them.", "check_against_measurements": "This film and charge haven't been checked. In the method's main check, which it missed, singly charged ions' barriers in SiO₂ and As₂Se₃ were about a quarter too low. Six looser comparisons were from 56% too low to 31% too high, and four disputed or doubtful measurements were missed by factors of 2 to 9.", "known_errors": "Cells' barriers scatter by a median 21% of their mean. A missed chain leaves a barrier too high, and a missed site too low. Searched twice as hard from another seed, 11 barriers under 2.8 eV moved by a mean of 7% (37% at worst). Higher ones are usually too high: 11 moved by a mean of 12% (39% at worst), mostly downwards. The RPA, at r²SCAN's structures, differed from 113 full shells' barriers by a mean of 4%, and VASP's r²SCAN from 14 barriers by 1%. In cells four times as large, 9 barriers at charge +1 moved by a mean of 1.4%, and 3 other saddles weren't found again. Real films have rarer and deeper traps, and other defects, than a few small cells do.", "film_alone": {"atoms_in_a_cell": {"O": 72, "Si": 24, "Ti": 12}, "density_g_per_cm3": 2.47, "r²SCAN_permittivity_at_Γ_as_a_median_of_three_cells": {"static": 5.7, "optical": 2.7}, "gap_at_Γ_eV": {"r²SCAN": 3.78, "r²SCAN+rVV10": 3.78, "PBEsol": 3.38, "HSE06": 5.08, "DD-PBE0": 7.1}}, "definitions": "A cell's barrier is the highest top on the lowest chain of hops found that takes the guest from its lowest site to a site at least 10 Å away, and counts from the lowest site. The search, in r²SCAN, pulled the guest from the low sites in many directions, ran elastic bands between some of them, converged the saddles that mattered, and relaxed to both sides of each. The other methods were run only at the first site and r²SCAN's one or two highest tops, so they can miss their own highest. It's that atom's own barrier, with no field and no other defect. The charge is the whole cell's, and the barrier has no correction for its images. The film's strain energy is that of its atoms as they stand, with the guest taken away, over the untouched film. Its lasting change compares the last site with the first, each emptied and relaxed. Two of the film's atoms count as bonded up to 0.33 Å over their covalent radii's sum, unless both are Si, Ge, B or P and they share two or more N, O or C neighbours. A bond is listed as broken or made only if their distance also changes by over 0.5 Å, and a metal's contacts with metals, Si or Ge aren't listed.", "this_charge's_mean_energy_over_the_stablest_at_mid-gap_eV": {"r²SCAN": 1.22, "HSE06": 1.55}, "mean_barrier_eV": {"r²SCAN": 1.62, "r²SCAN+rVV10": 1.59, "PBEsol": 1.82, "HSE06": 1.71, "DD-PBE0": 1.58}, "methods_spread_percent_of_r²SCAN's": 15, "methods_agree_on_the_cells'_order": true, "rates": {"about": "log₁₀ of the rate a second of such a move, from each method's mean barrier, with an assumed prefactor of 10¹³ a second, no field, and the film and the charge unchanged. An error of 0.2 eV is 1.5 powers of ten at 400 °C.", "100 °C": {"r²SCAN": -8.9, "r²SCAN+rVV10": -8.5, "PBEsol": -11.6, "HSE06": -10.1, "DD-PBE0": -8.3, "r²SCAN's_slowest_and_fastest_cells": [-14.8, -2.8]}, "400 °C": {"r²SCAN": 0.9, "r²SCAN+rVV10": 1.1, "PBEsol": -0.6, "HSE06": 0.2, "DD-PBE0": 1.2, "r²SCAN's_slowest_and_fastest_cells": [-2.4, 4.2]}}, "by_cell": {"cell 1": {"search": "14 paths that a learned potential proposed, 199 pulls and 27 bands met 193 sites and 45 converged saddles, in 12,229 force calls, of which the last 3,891 gained little or nothing.", "barrier_eV": {"r²SCAN": 2.06, "r²SCAN+rVV10": 2.02, "PBEsol": 2.25, "HSE06": 2.26, "DD-PBE0": 2.18}, "r²SCAN": {"lowest_site": {"film's_bonds_changed": "none", "neighbours_Å": "O 2.01, O 2.06, O 2.10, O 2.25, Ti 2.27, Ti 2.47", "guest's_Bader_charge_e": 0.63, "cell's_moment_μB": 0, "highest_filled_level": {"over_the_film's_valence_edge_eV": 2.18, "share_on_the_guest": 0.74}, "film's_strain_energy_eV": 1.48, "atoms_within_3.6_Å_of_the_guest_xyz": "O -0.07 -1.50 1.34; O 0.09 1.39 -1.52; O -2.09 0.02 0.22; O 1.95 -1.04 -0.42; Ti 0.36 -2.18 -0.50; Ti -1.77 1.20 -1.22; O -1.80 -2.39 -0.80; Si -2.80 -1.47 0.12; Si 0.45 -1.84 2.85; O 0.36 -2.54 -2.41; O -2.21 2.78 -0.40"}, "highest_top": {"distance_from_the_lowest_site_Å": 4.4, "film's_bonds_changed_since_then": {"broken": {"Si–O": 1, "Ti–O": 2}, "made": {"Ti–O": 5}}, "neighbours_Å": "O 1.92, O 2.12, Ti 2.14, O 2.18", "guest's_Bader_charge_e": 0.71, "cell's_moment_μB": 2.0, "guest's_Hirshfeld_moment_μB": 1.73, "highest_filled_level": {"over_the_film's_valence_edge_eV": 2.63, "share_on_the_guest": 0.53}, "film's_strain_energy_eV": 4.29, "atoms_within_3.6_Å_of_the_guest_xyz": "O -1.42 0.98 0.83; O 1.14 -1.67 -0.65; Ti 0.91 -1.37 1.37; O 1.43 0.73 -1.47; Si 1.25 -0.83 -2.00; O -0.95 -1.87 1.69; O 1.05 0.02 2.86; O -0.01 -0.91 -3.00; Si -2.98 0.63 0.94; O 2.04 2.24 1.56; O -1.51 1.33 -2.82; Si -1.45 -0.23 -3.24"}, "hops": [{"top_eV": 1.56, "neighbours_at_the_top_Å": "O 2.02, O 2.10, O 2.22, Ti 2.38, Ti 3.26", "next_site_eV": 0.62, "neighbours_there_Å": "O 2.04, O 2.09, Ti 2.12, O 2.19, O 2.19", "guest_moves_Å": 4.2, "film's_largest_move_Å": 1.1, "lesser_sites_passed": 4}, {"top_eV": 2.06, "neighbours_at_the_top_Å": "O 1.92, O 2.12, Ti 2.14, O 2.18", "next_site_eV": 0.24, "neighbours_there_Å": "O 2.08, O 2.08, O 2.10, O 2.12, Ti 2.49, Ti 2.64, O 2.71", "guest_moves_Å": 3.7, "film's_largest_move_Å": 0.9, "lesser_sites_passed": 4}, {"top_eV": 1.83, "top_is": "the highest point of a pull or a band, as no saddle converged", "neighbours_at_the_top_Å": "O 2.00, O 2.07, O 2.22, Ti 2.37, O 2.45, O 2.46, O 2.71", "next_site_eV": 0.71, "neighbours_there_Å": "O 1.97, O 2.07, O 2.17, O 2.31, Ti 2.72", "guest_moves_Å": 1.6, "film's_largest_move_Å": 0.7, "lesser_sites_passed": 2}, {"top_eV": 1.56, "neighbours_at_the_top_Å": "O 2.01, O 2.13, O 2.24, Ti 2.33", "next_site_eV": 0.56, "neighbours_there_Å": "O 2.03, O 2.11, O 2.15, O 2.17, Ti 2.38, Ti 2.50", "guest_moves_Å": 1.1, "film's_largest_move_Å": 0.8}, {"top_eV": 1.49, "neighbours_at_the_top_Å": "O 2.02, O 2.07, Ti 2.30, O 2.31", "next_site_eV": 0.47, "neighbours_there_Å": "O 2.05, O 2.05, O 2.08, Ti 2.40, O 2.41, Ti 2.56", "guest_moves_Å": 4.4, "film's_largest_move_Å": 0.8, "lesser_sites_passed": 5}, {"top_eV": 1.68, "neighbours_at_the_top_Å": "O 2.00, O 2.06, Ti 2.31, O 2.64, O 2.69", "next_site_eV": 1.13, "neighbours_there_Å": "O 2.05, O 2.10, O 2.15, O 2.19, Ti 2.36", "guest_moves_Å": 4.2, "film's_largest_move_Å": 0.6, "lesser_sites_passed": 8}], "film's_bonds_changed_at_the_end": {"made": {"Ti–O": 1}}, "lasting_change_in_the_film_eV": -0.04}}, "cell 2": {"search": "215 pulls and 14 bands met 108 sites and 24 converged saddles, in 7,506 force calls, of which the last 4,364 gained little or nothing.", "barrier_eV": {"r²SCAN+rVV10": 1.15, "PBEsol": 1.38, "HSE06": 1.15, "DD-PBE0": 0.99}, "r²SCAN": {"lowest_site": {"film's_bonds_changed": "none", "neighbours_Å": "O 2.04, O 2.10, O 2.38, Ti 2.53", "guest's_Bader_charge_e": 0.54, "cell's_moment_μB": 2.0, "guest's_Hirshfeld_moment_μB": 1.96, "highest_filled_level": {"over_the_film's_valence_edge_eV": 2.52, "share_on_the_guest": 0.75}, "film's_strain_energy_eV": 0.75, "atoms_within_3.6_Å_of_the_guest_xyz": "O -0.86 -0.55 1.77; O 0.72 0.37 -1.94; O 1.62 -1.71 0.31; Ti 1.52 -1.33 -1.52; Ti -1.96 -1.58 0.52; O -2.02 -1.76 -1.31; O 0.37 -2.56 -2.16; O 1.91 2.80 0.05; Si 0.43 1.58 -3.00; O 3.46 0.80 -0.37"}, "highest_top": {"distance_from_the_lowest_site_Å": 11.7, "film's_bonds_changed_since_then": "none", "neighbours_Å": "O 2.12, O 2.18, O 2.62", "guest's_Bader_charge_e": 0.7, "cell's_moment_μB": 2.0, "guest's_Hirshfeld_moment_μB": 2.54, "lowest_empty_level": {"over_the_film's_valence_edge_eV": 3.67, "share_on_the_guest": 0.53}, "film's_strain_energy_eV": 0.77, "atoms_within_3.6_Å_of_the_guest_xyz": "O 2.04 0.56 0.07; O -1.95 -0.97 -0.12; O 0.00 0.72 2.51; Ti 1.78 0.58 1.95; O -0.28 -2.45 -1.43; O -2.19 1.55 1.39; Si 2.86 -0.54 -0.87; Si -1.75 -2.49 -0.78; Ti -3.18 0.19 0.66; O 2.54 -2.04 -0.27; O 2.24 -0.42 -2.35; Si -1.27 1.70 2.75; O 2.47 -1.01 2.32"}, "hops": [{"top_eV": 0.98, "neighbours_at_the_top_Å": "O 2.10, O 2.28, O 2.41", "next_site_eV": 0.47, "neighbours_there_Å": "O 2.16, O 2.29, O 2.34, Ti 2.36, O 2.72", "guest_moves_Å": 2.6, "film's_largest_move_Å": 0.6, "lesser_sites_passed": 3}, {"top_eV": 0.88, "neighbours_at_the_top_Å": "O 1.95, O 2.44, O 2.59", "next_site_eV": 0.51, "neighbours_there_Å": "O 2.11, O 2.17, O 2.23, O 2.48, Ti 2.52", "guest_moves_Å": 3.8, "film's_largest_move_Å": 0.7, "lesser_sites_passed": 3}, {"top_eV": 1.0, "neighbours_at_the_top_Å": "O 2.16, O 2.22, O 2.46, O 2.53, Ti 2.56", "next_site_eV": 0.74, "neighbours_there_Å": "O 2.14, O 2.29, O 2.32, Ti 2.63", "guest_moves_Å": 1.1, "film's_largest_move_Å": 0.3}, {"top_eV": 0.98, "neighbours_at_the_top_Å": "O 2.22, Ti 2.31, O 2.36, O 2.50", "next_site_eV": 0.51, "neighbours_there_Å": "O 2.16, O 2.25, O 2.30, O 2.42, Ti 2.56", "guest_moves_Å": 2.7, "film's_largest_move_Å": 0.4, "lesser_sites_passed": 1}, {"top_eV": 0.94, "top_is": "the highest point of a pull or a band, as no saddle converged", "neighbours_at_the_top_Å": "O 2.10, O 2.28, O 2.47, O 2.56, Ti 2.61", "next_site_eV": 0.67, "neighbours_there_Å": "O 2.13, O 2.21, O 2.29, O 2.35, Ti 2.57", "guest_moves_Å": 2.5, "film's_largest_move_Å": 0.5, "lesser_sites_passed": 1}, {"top_is": "the highest point of a pull or a band, as no saddle converged", "neighbours_at_the_top_Å": "O 2.12, O 2.18, O 2.62", "next_site_eV": 0.83, "neighbours_there_Å": "O 2.11, O 2.24, Ti 2.42, O 2.56, O 2.68", "guest_moves_Å": 4.7, "film's_largest_move_Å": 0.5, "lesser_sites_passed": 3}], "film's_bonds_changed_at_the_end": "none", "lasting_change_in_the_film_eV": 0.0}}}, "doubts": ["Some of these results are doubtful; see the notes after them."], "notes_on_the_results": {"doubts": ["At the lowest site in cell 1, the program questions the state or energy in HSE06 (unconfirmed_nonmagnetic_state).", "At the highest top in cell 1, the state in r²SCAN, r²SCAN+rVV10, HSE06 and DD-PBE0 has a moment of about 2 μB, but the structure was found with 0.", "At the highest top in cell 2, in r²SCAN, r²SCAN+rVV10, HSE06 and DD-PBE0, an electron lies in the film, away from the guest.", "At the highest top in cell 2, the program questions the state or energy in PBEsol (changed_orbitals).", "The highest top in cell 2 is the highest point of a pull or a band, as no saddle converged, so it's rough, and more often too high than too low.", "In cell 2 a clearly lower chain goes 9.5 Å, so the barrier depends much on the distance that is asked."]}, "run_times": ["further relaxations at one charge, in r²SCAN at the searches' cutoff, in our DFT code, 2 runs (109 atoms): 118 to 200 s each on one H100.", "a stretch of the search for hops, in r²SCAN at the searches' cutoff, in our DFT code, 3 runs (109 atoms): 509 to 2,705 s each on one H100.", "searches for saddles and their ends with a learned potential, and not DFT, 2 runs (109 atoms): 569 to 640 s each on one shared H100.", "saddles from proposed paths, in r²SCAN at the searches' cutoff, in our DFT code (109 atoms): 324 s on one H100.", "bands that could complete a lower chain, in r²SCAN at the searches' cutoff, in our DFT code, 2 runs (109 atoms): 38 to 157 s each on one H100.", "single points in r²SCAN, with the search for lower states, in our DFT code, 7 runs (108 to 109 atoms): 135 to 1,636 s each on 8 vCPUs (AMD EPYC 9755).", "single points in r²SCAN, then r²SCAN+rVV10, then PBEsol, with the search for lower states, in our DFT code, 5 runs (109 atoms): 250 to 537 s each on 8 vCPUs (AMD EPYC 9755).", "single points in HSE06, then DD-PBE0, with the search for lower states, in our DFT code, 5 runs (109 atoms): 41 to 92 s each on one H100.", "relaxations of the film with the guest taken out, in r²SCAN at the searches' cutoff, in our DFT code, 2 runs (108 atoms): 206 to 295 s each on 4 vCPUs (AMD EPYC 9755)."]}